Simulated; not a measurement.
{"formula": "La3Al2TiO9", "space_group": "C2/m", "property": "relaxed structure and formation energy", "method": {"name": "r²SCAN+U (U = 1.4 eV on Ti)", "program": "dft", "known_error": "On oxides and halides with a U in our tests, it missed measured formation enthalpies by 0.03 eV per atom and volumes by 1% on average. Its competing phases and elements may have used one too. Put on one zero, their energies agreed within 0.13 meV per atom in nine of ten, but about one magnetic run in fifty ended in another state."}, "notes": ["A learned potential took the relaxation's first steps, and DFT finished it. No distortion of lower symmetry was looked for, except any that an order of spins or orbitals brings, so the crystal may be unstable against one.", "The hull is built from a list of measured and predicted phases of these elements, in the same method. Most of those were relaxed by a learned potential and then loosely by DFT, which in a few left the potential's cell as it was.", "The energies of the metals with a U, and of O₂, F₂ and Cl₂, each have a shift that is fitted to measured formation enthalpies.", "A label such as La1 counts that element's sites, in the structure's order.", "The formation energy is relative to double hcp La, fcc Al, Ti's fitted energy and O₂'s fitted energy.", "Our list of phases has no other structure of this formula, so none was compared.", "Its gap is called direct or indirect in the zone of the magnetic cell, which is twice as large as the crystal's primitive cell and folds its bands.", "In our tests on six oxides and oxyhalides of Ti or V with one d electron, the gap in r²SCAN with a U was 0.1 to 0.7 eV too narrow in three, but about 0.8 too wide in the three whose measured gaps are only 0.1 to 0.2 eV.", "r²SCAN+U can choose the wrong magnetic order, or give one to a crystal that really has none.", "A U can give moments to a compound with one d electron that really has none, as it does the metal SrVO₃, and VO₂, whose ions really pair.", "With a U, an order of the d orbitals can distort a crystal far more than it really does."], "caution": "Some of these results are doubtful; see the notes after them.", "values": {"formation_energy_eV_per_atom": -3.625, "energy_above_hull_meV_per_atom": 37, "band_gap_eV": 0.7, "gap_is_direct": false, "least_direct_gap_eV": 0.84, "density_g_per_cm3": 6.44, "volume_Å3_per_atom": 11.38, "magnetic_order": "antiferromagnetic", "kind_of_order_is_decided_in_this_method": true, "net_moment_μB_per_formula_unit": 0.0, "dimensions_of_bonding": 3, "is_polar": false, "nearest_neighbours_Å": {"Al–O": 1.87, "Ti–O": 1.98, "La–O": 2.68}, "neighbours": {"La1 and La2": "12 O at 2.68 to 2.80 Å [LaO₁₂ cuboctahedron]", "Al": "6 O (3 at 1.87, 2 at 1.90 and 1 at 1.91 Å) [AlO₆ octahedron]", "Ti": "6 O (4 at 1.98 and 2 at 2.02 Å) [TiO₆ octahedron]", "O1 and O2": "2 Al at 1.90 to 1.91 Å (180° apart) and 4 La at 2.69 to 2.72 Å", "O3 and O4": "1 Al at 1.87 Å, 1 Ti at 1.98 to 2.02 Å (Al–O–Ti 178 to 179°) and 4 La at 2.68 to 2.80 Å"}, "shortest_distances_of_other_pairs_Å": {"La–Al": 3.29, "La–Ti": 3.32, "Al–Al": 3.79, "La–La": 3.81, "Al–Ti": 3.86}, "lowest_mixture_of_other_formulas": [{"formula": "LaAlO3", "space_group": "R-3c", "share_of_atoms": 0.667, "formation_energy_eV_per_atom": -3.706, "structure_is_from": "the Materials Project"}, {"formula": "LaTiO3", "space_group": "Pnma", "share_of_atoms": 0.333, "formation_energy_eV_per_atom": -3.576, "structure_is_from": "the Materials Project"}], "energy_above_that_mixture_meV_per_atom": 37}, "structure": {"cell": {"a": 9.456, "b": 5.38, "c": 6.712, "beta": 90.16}, "sites": [["La", "2a", 0, 0, 0], ["La", "4i", 0.3346, 0, 0.6716], ["Al", "4i", 0.3332, 0, 0.1612], ["Ti", "2c", 0, 0, 0.5], ["O", "2b", 0, 0.5, 0], ["O", "4e", 0.25, 0.25, 0], ["O", "4i", 0.1744, 0, 0.3267], ["O", "8j", 0.0842, 0.2547, 0.6781]], "relaxed_in": "r²SCAN+U (U = 1.4 eV on Ti)", "before_relaxation": {"source": "a calculated one from the Alexandria database", "space_group": "P-3m1", "cell": {"a": 5.462, "c": 6.698}, "sites": [["La", "1a", 0, 0, 0], ["La", "2d", "1/3", "2/3", 0.3315], ["Al", "2d", "1/3", "2/3", 0.839], ["Ti", "1b", 0, 0, 0.5], ["O", "3e", 0.5, 0, 0], ["O", "6i", 0.1711, 0.8289, 0.6733]]}}, "notes_on_the_results": {"notes": ["The crystal's relaxation began in space group P-3m1 with 15 atoms in the primitive cell, and didn't keep that symmetry.", "Through its 12 O, La1 shares faces with 6 La, 6 Al and 2 Ti, and corners with 12 La. Through its 12 O, La2 shares faces with 6 La, 5 Al and 3 Ti, and corners with 12 La. Through its 6 O, Al shares faces with 8 La, and corners with 3 Al (Al–O–Al 180°) and 3 Ti. Through its 6 O, Ti shares faces with 8 La, and corners with 6 Al.", "Occupations of the d shells' natural orbitals, out of 1 for each spin, with U = 1.4 eV on Ti: Ti, majority 0.92, 0.24, 0.22, 0.13, 0.12 and minority 0.22, 0.21, 0.12 × 2, 0.09.", "The electrons with a U may settle in several states, and this is the lowest that a search found in this cell. The orbitals with a U have less symmetry than the starting structure, and the atoms were free to follow."]}, "run_times": {"relaxation_and_ground_state": ["The learned potential PET-MAD, first guess at the structure, which DFT may not use (15 atoms): 11 s on 4 vCPUs (Intel Xeon).", "r²SCAN+U single point (15 atoms, 72 k-points, spin-polarised): 21 s on 4 vCPUs (AMD EPYC).", "r²SCAN+U search for the lowest filling of the orbitals, 3 runs (spin-polarised, light settings): from 15 s (30 atoms, 12 k-points) to 3.5 min (15 atoms, 18 k-points) on 4 vCPUs (AMD EPYC), summing to 4.4 min.", "r²SCAN+U single point, 10 runs: from 12 s (15 atoms, 120 k-points, light settings) to 25 s (15 atoms, 72 k-points, spin-polarised) on 4 vCPUs (AMD EPYC), summing to 3.5 min.", "r²SCAN+U single point, 11 runs (spin-polarised): from 9 s (15 atoms, 144 k-points, light settings) to 26 s (30 atoms, 144 k-points) on 16 vCPUs (AMD EPYC), summing to 2.5 min.", "r²SCAN+U relaxation, 5 runs (15 atoms, spin-polarised): from 18 s (240 k-points, 2 steps) to 36 s (120 k-points, 11 steps) on 16 vCPUs (AMD EPYC), summing to 1.9 min.", "r²SCAN+U single point with band energies, 2 runs (30 atoms, 144 k-points, spin-polarised): 23 s (bands at 10 k-points) and 62 s (bands at 111 k-points) on 16 vCPUs (AMD EPYC).", "Together these used 2.1 vCPU-hours."]}}